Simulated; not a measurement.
{"formula": "RbTmGeTe3", "space_group": "P2_1/m", "property": "effective masses", "method": {"name": "r²SCAN+rVV10 without spin–orbit coupling or phonons, as the bare bands' conductivity masses, averaged over each edge's carriers at 300 K", "program": "Our DFT code and BoltzTraP2 26.3.1", "known_error": "We have no test with 4f electrons in the core, and in our tests against HSE06 with spin–orbit coupling, r²SCAN's mean masses were 8% off for the electrons of 12 semiconductors and 13% off for the holes of nine, which were mostly too light."}, "notes": ["A carrier's mass is the harmonic mean over directions.", "The distance to the next band is the least at one k-point, among the states within 0.1 eV of the edge.", "Spin–orbit coupling on its heavy atoms can change the masses markedly.", "Real 4f levels, which are left out, can lie within the gap, and then take the place of a band edge.", "Coordinates of k are in the reciprocal axes of the conventional cell.", "The remaining notes are on the crystal's structure and ground state.", "Tm is calculated as trivalent, with its 4f electrons held in the core, so their moment and levels are left out. Its PAW file is pslibrary's, regenerated with an added f projector that was set by agreement with VASP.", "Tm's empty 4f level may really lie below the conduction band, and narrow the gap.", "The ground state leaves out spin–orbit coupling, which may narrow its gap.", "Without spin–orbit coupling, a narrow gap in r²SCAN+rVV10 of a compound of Sb, Te, Hg or Tl can be too wide as well as too narrow."], "structure": {"cell": {"a": 9.243, "b": 4.24, "c": 11.688, "beta": 111.29}, "sites": [["Rb", "2e", 0.2291, 0.25, 0.2805], ["Tm", "2e", 0.6305, 0.25, 0.1587], ["Ge", "2e", 0.1181, 0.25, 0.5506], ["Te", "2e", 0.1159, 0.25, 0.7779], ["Te", "2e", 0.6159, 0.25, 0.8979], ["Te", "2e", 0.6702, 0.25, 0.4308]], "relaxed_in": "r²SCAN+rVV10", "starting_structure": "a calculated one from the Alexandria database"}, "values": {"electron_mass_mₑ": 0.34, "electron_masses_by_direction_mₑ": {"along b": 0.13, "at 5° from the normal to the bc plane": 1.5, "at 5° from c": 5.6}, "electron_density_of_states_mass_mₑ": 1.0, "effective_density_of_conduction_states_at_300_K_per_cm3": 2.6e+19, "conduction_bottom_at": "zone-boundary point k = (0, 0, 0.5)", "distance_to_the_next_conduction_band_eV": 0.65, "hole_mass_mₑ": 1.0, "hole_masses_by_direction_mₑ": {"along b": 0.53, "along [101]": 0.93, "at 14° from [10−1]": 40}, "hole_density_of_states_mass_mₑ": 3.1, "effective_density_of_valence_states_at_300_K_per_cm3": 1.4e+20, "valence_top_at": "near k = (0.46, 0.09, −0.4)", "distance_to_the_next_valence_band_eV": 0.0}, "ground_state": {"method": "r²SCAN+rVV10", "program": "our DFT code", "energy_above_hull_meV_per_atom": 17, "magnetic_order_without_4f_moments": "none"}, "run_times": {"this_property": ["Our DFT code, r²SCAN+rVV10 single point with band energies, 6 runs (12 atoms, 60 k-points): from 18 s (bands at 39 k-points) to 44 s (bands at 320 k-points) on 16 vCPUs (Intel Xeon), summing to 3.0 min.", "Our DFT code, r²SCAN+rVV10 single point with band energies (12 atoms, 60 k-points, bands at 1 k-point): 14 s on 4 vCPUs (Intel Xeon).", "BoltzTraP2, band interpolation and Boltzmann transport (12 atoms, 4 bands, 662 irreducible k-points): 16 s on 4 vCPUs (AMD EPYC).", "Together these used 51 vCPU-minutes."]}}